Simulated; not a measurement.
{"formula": "Pd2Cu2AgAu2", "space_group": "C2/m", "property": "electric field gradients and quadrupole couplings", "method": {"name": "r²SCAN", "program": "our DFT code", "known_error": "These runs use's own PAW data, which differ from the ground state's."}, "notes": ["The gradients are for atoms at rest. Vzz is the tensor's principal value of largest size. A coupling is the size of eQVzz/h, for the isotope's tabulated quadrupole moment Q (Stone, IAEA, INDC(NDS)-0833, 2021).", "Spin–orbit coupling is left out, which can move the gradients at and beside Au. In our tests it moved some heavy elements' by next to nothing, and Bi's in Bi₂Se₃ by over half."], "caution": "Some of these results are doubtful; see the notes after them.", "structure": {"cell": {"a": 8.862, "b": 4.01, "c": 5.951, "beta": 95.24}, "sites": [["Pd", "4i", 0.2926, 0, 0.8392], ["Cu", "4i", 0.1357, 0, 0.4294], ["Ag", "2a", 0, 0, 0], ["Au", "4i", 0.413, 0, 0.2971]], "relaxed_in": "r²SCAN", "starting_structure": "a calculated one from the Alexandria database"}, "values": {"sites": {"Pd": {"Vzz_1e21_V_per_m2": -0.68, "asymmetry": 0.91, "isotope": "105Pd", "quadrupole_coupling_size_MHz": 10.8, "highest_NQR_line_MHz": 2.9}, "Cu": {"Vzz_1e21_V_per_m2": 1.25, "asymmetry": 0.18, "isotope": "63Cu", "quadrupole_coupling_size_MHz": 6.66, "highest_NQR_line_MHz": 3.35}, "Ag": {"Vzz_1e21_V_per_m2": 1.93, "asymmetry": 0.1}, "Au": {"Vzz_1e21_V_per_m2": -5.76, "asymmetry": 0.24, "Vzz_axis": "at 78° to its shortest bond (to Cu)", "isotope": "197Au", "quadrupole_coupling_size_MHz": 76.2, "highest_NQR_line_MHz": 38.5}}}, "ground_state": {"method": "r²SCAN", "program": "our DFT code", "energy_above_hull_meV_per_atom": 37, "magnetic_order": "none"}, "notes_on_the_results": {"notes": ["By Löwdin's projections in our DFT code, Au's d orbitals hold 9.76 electrons, and dxy + dx²−y² − (dxz + dyz)/2 − dz² is +0.01, with z along the axis of Vzz. These counts move charge from anions to cations, so they compare only between sites with like neighbours, and to about 0.03 electron. A positive imbalance makes Vzz more positive, but uneven p orbitals, which aren't counted, often outweigh it.", "The gradient at Pd is what is left of large parts that cancel. In our repeats of gradients over 0.3 × 10²¹ V/m² that passed our other checks, our DFT code's and VASP's sizes differed by over a quarter at 3 of 36 sites of Pd.", "The gradient at Au is less sure than the known error says. Those of linear gold(I) were 11 to 38% too small, and those of square-planar gold(III) up to 1.9 mm/s off, most of all where the measured one is near zero.", "At Pd, Cu and Ag, a coarser mesh of k-points may change the gradient by up to a quarter, or by 0.04 × 10²¹ V/m² where it is small.", "Where the asymmetry is near 1, Vzz's sign and axis say little."]}, "run_times": {"this_property": ["Our DFT code, r²SCAN single point with electric field gradients (7 atoms, 3,840 k-points): 39 s on 16 vCPUs (Intel Xeon).", "Our DFT code, r²SCAN single point with electric field gradients on a coarser k-mesh as a check (7 atoms, 1,944 k-points): 37 s on 4 vCPUs (AMD EPYC).", "Our DFT code, r²SCAN single point (7 atoms, 972 k-points): 21 s on 16 vCPUs (AMD EPYC).", "Together these used 18 vCPU-minutes."]}}